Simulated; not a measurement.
{"formula": "Sr2FeNbO6", "space_group": "Fm-3m", "property": "surface energy and band edges", "of": {"face": "(1 1 1)", "termination": "half a plane of Fe, with SrO3 at 1.15 Å beneath it as cut"}, "method": {"name": "r²SCAN+U (U = 2.5 eV on Fe) on a slab, with HSE06 for the band edges that are marked so", "program": "dft", "known_error": "Magnets with a gap are untested, and on ten faces of other crystals ionisation energies were on average 0.8 eV too low in r²SCAN and 0.4 eV off in HSE06, and up to 1.7 and 1.1 too low. No slab in those tests had a U."}, "notes": ["The slab was started in the crystal's magnetic order, and no other was tried at the face.", "The band edges are the crystal's own, and leave out the face's states in the gap.", "The moments are sizes, for each element's outermost atoms, however deep those lie. Each is within a sphere whose radius is about 0.4 of its atom's shortest bond, so a change in that bond at the face changes the value by that alone.", "The cut leaves half of one plane on each side, and a face that ends in a whole plane can have very different values.", "The cut breaks 21.9 Sr–O (2.81 Å) and 10.9 Fe–O (2.00 Å) bonds per nm², for the two new faces together.", "With a U, the d or f electrons at a face may have several states, and no other was sought.", "The slab is bare and stoichiometric. A learned potential (PET-OMat) chose its cut and starting positions, from which r²SCAN+U relaxed it, with its middle held. A reconstruction may have been missed.", "The remaining notes are on the crystal's structure and ground state.", "The crystal lies 7 meV per atom above another structure of this formula, one from OQMD in space group I4/m.", "In our tests on oxides, the gap in r²SCAN with a U missed measured ones by 0.5 eV on average, and was about as often too wide as too narrow.", "r²SCAN+U can choose the wrong magnetic order, or give one to a crystal that really has none."], "caution": "Some of these results are doubtful; see the notes after them.", "structure": {"cell": {"a": 7.959}, "sites": [["Sr", "8c", 0.25, 0.25, 0.25], ["Fe", "4a", 0, 0, 0], ["Nb", "4b", 0.5, 0.5, 0.5], ["O", "24e", 0.2518, 0, 0]], "relaxed_in": "r²SCAN+U (U = 2.5 eV on Fe)", "starting_structure": "a calculated one from the Materials Project", "slab": {"atoms": 120, "thickness_A": 27.6, "surface_cell": {"a": 5.63, "b": 9.75, "gamma": 90.0}}}, "values": {"surface_energy_J_per_m2": 1.52, "ionisation_energy_eV": 4.54, "electron_affinity_eV": 1.96, "ionisation_energy_hse06_eV": 5.18, "electron_affinity_hse06_eV": 1.68, "gap_at_face_eV": 1.34, "filled_surface_states_above_valence_top_eV": 0.41, "empty_surface_states_below_conduction_bottom_eV": 0.84, "tensile_surface_stress_averaged_over_directions_N_per_m": -1.0, "outer_atoms_move_out_from_slab_middle_A": {"Fe": -0.4}, "moment_within_spheres_of_topmost_atoms_μB": {"Fe": 3.47}, "their_moment_within_spheres_in_the_crystal_μB": {"Fe": 4.01}}, "ground_state": {"method": "r²SCAN+U", "program": "dft", "energy_above_hull_meV_per_atom": 7, "magnetic_order": "antiferromagnetic"}, "notes_on_the_results": {"notes": ["The surface stress isn't converged with thickness: a thinner slab gives -1.3 N/m."]}, "run_times": {"this_property": ["The learned potential PET-OMat, first guess at the structure, which DFT may not use (20 atoms): 11 s on 4 vCPUs (AMD EPYC).", "The learned potential PET-OMat, screening and relaxations of candidate slabs, 4 runs: from 2.3 min (at most 96 atoms, 1 face) to 4.1 min (at most 96 atoms, 5 faces) on 16 vCPUs, summing to 12 min.", "r²SCAN+U single point, 11 runs (spin-polarised): from 18 s (40 atoms, 36 k-points) to 1.8 min (100 atoms, 8 k-points, cell with vacuum) on 16 vCPUs, summing to 12 min.", "r²SCAN+U single point, 2 runs (20 atoms, spin-polarised): 24 s (56 k-points) and 28 s (81 k-points) on 4 vCPUs (AMD EPYC).", "r²SCAN+U relaxation in a fixed cell, 6 runs (spin-polarised, cell with vacuum): from 63 s (80 atoms, 4 k-points, 6 steps) to 5.3 min (120 atoms, 4 k-points, 8 steps) on 16 vCPUs, summing to 13 min.", "r²SCAN+U single point with band energies, 3 runs (spin-polarised, cell with vacuum): from 2.7 min (120 atoms, 9 k-points, bands at 14 k-points) to 3.9 min (120 atoms, 12 k-points, bands at 18 k-points) on 16 vCPUs (AMD EPYC), summing to 10 min.", "r²SCAN+U single point with band energies (20 atoms, 32 k-points, bands at 1 k-point, spin-polarised): 22 s on 4 vCPUs (Intel Xeon).", "HSE06 single point with band energies (20 atoms, 32 k-points, bands at 1 k-point, spin-polarised): 32 s on 16 vCPUs (AMD EPYC).", "HSE06 single point, 3 runs (spin-polarised, cell with vacuum): from 3.2 min (60 atoms, 6 k-points) to 5.9 min (80 atoms, 6 k-points) on 16 vCPUs (AMD EPYC), summing to 13 min.", "Together these used 16 vCPU-hours.", "These runs were for 3 cuts of its faces together."]}}